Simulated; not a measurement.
{"formula": "Sr3Zn2In2", "space_group": "C2/m", "property": "relaxed structure and formation energy", "method": {"name": "r²SCAN", "program": "dft", "known_error": "On alloys and other crystals with few anions or none in our tests, it missed measured formation enthalpies by 0.05 eV per atom and volumes by 1.5% on average. Its competing phases and elements may have used any of our builds. Put on one zero, their energies agreed within 0.13 meV per atom in nine of ten, but about one magnetic run in fifty ended in another state."}, "notes": ["A learned potential took the relaxation's first steps, and DFT finished it. No distortion of lower symmetry was looked for, except any that an order of spins or orbitals brings, so the crystal may be unstable against one.", "The hull is built from a list of measured and predicted phases of these elements, in the same method. Most of those were relaxed by a learned potential and then loosely by DFT, which in a few left the potential's cell as it was.", "The states at the Fermi level are averaged over about 0.1 eV.", "A label such as Sr1 counts that element's sites, in the structure's order.", "The formation energy is relative to fcc Sr (ferromagnetic in r²SCAN, unlike the real metal; the moments lower that metal by about 8 meV per Sr atom), hcp Zn and tetragonal In.", "Our list of phases has no other structure of this formula, so none was compared."], "structure": {"cell": {"a": 12.457, "b": 4.344, "c": 8.683, "beta": 112.27}, "sites": [["Sr", "2a", 0, 0, 0], ["Sr", "4i", 0.1883, 0, 0.6519], ["Zn", "4i", 0.3039, 0, 0.0624], ["In", "4i", 0.4753, 0, 0.6664]], "relaxed_in": "r²SCAN", "before_relaxation": {"source": "a calculated one from the Alexandria database", "space_group": "C2/m", "cell": {"a": 12.387, "b": 4.51, "c": 8.513, "beta": 111.08}, "sites": [["Sr", "2a", 0, 0, 0], ["Sr", "4i", 0.185, 0, 0.6495], ["Zn", "4i", 0.3027, 0, 0.0612], ["In", "4i", 0.4735, 0, 0.6697]]}}, "values": {"formation_energy_eV_per_atom": -0.397, "energy_above_hull_meV_per_atom": 31, "cohesive_energy_eV_per_atom": 2.27, "band_gap_eV": 0.0, "states_at_fermi_level_per_eV_per_atom": 0.61, "unenhanced_sommerfeld_coefficient_mJ_per_K2_per_mol_of_atoms": 1.43, "density_g_per_cm3": 4.76, "volume_Å3_per_atom": 31.06, "magnetic_order": "none", "dimensions_of_bonding": 3, "is_polar": false, "nearest_neighbours_Å": {"Zn–Zn": 2.57, "Zn–In": 2.86, "Sr–Zn": 3.27}, "neighbours": {"Sr1": "6 Zn (4 at 3.46 and 2 at 3.61 Å) and 4 In at 3.54 Å", "Sr2": "3 Zn (2 at 3.27 and 1 at 3.30 Å), 5 In (2 at 3.47, 2 at 3.50 and 1 at 3.53 Å) and 2 Sr at 4.14 Å", "Zn": "2 Zn at 2.57 Å (116° apart), 1 In at 2.86 Å and 6 Sr at 3.27 to 3.61 Å", "In": "1 Zn at 2.86 Å, 1 In at 3.17 Å and 7 Sr at 3.47 to 3.54 Å"}, "lowest_mixture_of_other_formulas": [{"formula": "SrIn", "space_group": "Fdd2", "share_of_atoms": 0.571, "formation_energy_eV_per_atom": -0.564, "structure_is_from": "the Materials Project"}, {"formula": "SrZn2", "space_group": "Imma", "share_of_atoms": 0.429, "formation_energy_eV_per_atom": -0.246, "structure_is_from": "the Materials Project"}], "energy_above_that_mixture_meV_per_atom": 31}, "notes_on_the_results": {"notes": ["No moments survive from a start with parallel spins. The first, coarse run had moments, which died in the relaxation."]}, "run_times": {"relaxation_and_ground_state": ["The learned potential PET-MAD, first guess at the structure, which DFT may not use (7 atoms): 26 s on 4 vCPUs (AMD EPYC).", "r²SCAN single point, 3 runs (7 atoms): from 9 s (144 k-points, light settings) to 21 s (144 k-points, spin-polarised, light settings) on 4 vCPUs (AMD EPYC), summing to 45 s.", "r²SCAN single point (7 atoms, 480 k-points): 11 s on 16 vCPUs (AMD EPYC).", "r²SCAN relaxation, 2 runs (7 atoms): 18 s (200 k-points, spin-polarised, 4 steps) and 20 s (480 k-points, 6 steps) on 16 vCPUs (AMD EPYC).", "r²SCAN single point with band energies (7 atoms, 240 k-points, bands at 282 k-points): 11 s on 16 vCPUs (AMD EPYC).", "Together these used 21 vCPU-minutes."]}}